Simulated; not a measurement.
{"material": "amorphous Hf₇₉Zr₁₁Lu₁₀ oxide", "nominal_atomic_percent": {"Hf": 26.78, "Lu": 3.39, "O": 66.1, "Zr": 3.73}, "how_its_cells_were_made": "The learned potential PET-MAD-S 1.6 cooled 6 melts of about 100 atoms (starting temperature 4200 to 4500 K) at 98 to 290 K/ps, with its pressure corrected to DFT's, to 45% of their starting temperature, and then to 300 K in a few ps. VASP, in r²SCAN+rVV10 without spin, then relaxed each glass's atoms and volume at 0 K. Springs kept the hot anions from pairing. So fast a quench leaves more disorder than a real glass has, and the composition may really crystallise or unmix.", "cell": "Number 5 of 5. One cell's values scatter about the glass's.", "atoms_in_the_cell": {"Hf": 27, "Lu": 2, "O": 65, "Zr": 4}, "structure": {"method": "A learned potential's quench, last relaxed in r²SCAN+rVV10 by our DFT code.", "cubic_cell_side_angstrom": 10.757, "positions_angstrom": {"Hf": [[10.18, 3.93, 4.01], [4.29, 9.6, 10.75], [4.95, 1.4, 5.66], [8.47, 1.89, 9.78], [1.04, 7.54, 7.87], [1.47, 5.43, 1.36], [5.4, 1.91, 9.36], [2.24, 2.11, 0.16], [9.68, 0.55, 2.02], [10.52, 10.27, 6.55], [7.89, 2.33, 6.41], [5.65, 5.14, 6.24], [7.58, 9.16, 9.52], [9.94, 7.68, 0.51], [3.59, 4.99, 9.55], [7.48, 5.35, 9.67], [0.16, 4.69, 9.2], [2.04, 8.96, 2.1], [2.74, 0.25, 7.69], [1.4, 1.25, 4.31], [7.57, 9.7, 6.33], [0.39, 10.39, 9.9], [7.07, 3.48, 1.65], [5.27, 6.64, 1.1], [6.51, 9.49, 3.32], [4.67, 8.72, 6.83], [2.33, 3.98, 6.46]], "Lu": [[8.93, 6.0, 6.34], [2.83, 6.74, 5.0]], "O": [[5.43, 2.68, 2.33], [4.27, 0.93, 0.2], [0.39, 1.15, 0.63], [6.39, 7.62, 2.58], [7.4, 5.45, 1.02], [6.85, 0.41, 9.77], [3.47, 2.08, 4.41], [5.93, 9.08, 5.23], [9.2, 9.8, 10.75], [0.02, 9.51, 2.1], [3.73, 7.98, 1.23], [6.18, 3.12, 5.67], [9.9, 0.96, 8.83], [4.22, 1.75, 7.64], [1.89, 1.05, 9.27], [2.82, 2.61, 2.03], [0.15, 10.28, 4.57], [1.01, 7.34, 1.47], [10.46, 5.78, 0.11], [7.24, 2.46, 8.23], [6.57, 3.29, 10.4], [1.57, 5.74, 6.31], [6.47, 8.73, 7.81], [1.57, 3.96, 10.6], [1.29, 3.53, 8.01], [2.51, 5.55, 3.16], [2.22, 9.88, 0.26], [3.85, 3.08, 9.93], [9.11, 7.49, 2.38], [3.62, 5.31, 0.9], [10.23, 6.12, 8.01], [1.97, 6.11, 9.12], [5.45, 5.85, 9.91], [1.17, 3.27, 4.92], [8.93, 0.66, 6.0], [4.05, 9.74, 8.69], [1.36, 0.94, 6.31], [5.95, 8.44, 10.6], [9.16, 3.83, 5.96], [7.15, 5.4, 7.67], [10.38, 1.84, 3.41], [4.78, 6.9, 6.01], [0.24, 4.34, 2.34], [3.85, 10.44, 6.04], [5.62, 5.19, 2.66], [2.48, 0.04, 3.0], [8.28, 7.24, 9.95], [3.94, 4.63, 5.06], [0.33, 8.31, 9.72], [8.91, 9.42, 7.83], [1.1, 9.75, 8.0], [9.79, 6.03, 4.35], [6.54, 0.63, 6.58], [8.08, 10.47, 2.75], [1.67, 8.13, 3.92], [8.25, 4.04, 3.19], [7.13, 5.93, 5.06], [2.73, 8.08, 6.89], [5.66, 0.58, 3.96], [10.65, 8.17, 6.18], [4.12, 4.6, 7.63], [9.06, 3.89, 9.52], [5.09, 10.01, 1.93], [8.44, 8.7, 4.8], [8.44, 1.99, 1.08]], "Zr": [[3.92, 4.12, 3.08], [7.77, 6.13, 3.18], [4.28, 1.01, 2.52], [10.32, 8.29, 3.98]]}}, "density": {"method": "The volume that VASP's r²SCAN+rVV10 gave after the learned potential's quench.", "known_error": "It was 4% from the measured density (root mean square) in 45 oxide glasses and dense films.", "g_per_cm3": 8.77}, "thermal_conductivity": {"method": "Calculated by the harmonic theory of Allen and Feldman, in r²SCAN+rVV10 without spin, by our plane-wave PAW DFT code. That relaxed the cell's atoms again at its volume, to 0.003 eV/Å, and found its force constants by perturbation theory, at 500 eV and Γ. They were interpolated to 4×4×4 wavevectors, with the long-ranged forces of the Born charges. A mode's diffusivity sums its couplings to the others by the heat flux, and we gave that sum's delta function a Gaussian's standard deviation of 1.1 meV, which is four spacings of the lower half of the modes. The modes have Bose–Einstein statistics, and the structure is frozen at every temperature. Anharmonicity, the long free paths of sound waves, any electrons' heat and a film's interfaces are left out.", "known_error": "It usually reads low, and it failed its check on films. For about 55 bulk oxide glasses at room temperature, it gave a median 0.8 of the measured value, and 0.65 to 1.1 for eight in ten. About a quarter of those were measured as diffusivities, which we multiplied by our own heat capacities. For 19 oxide and nitride films the median was 0.8 too, but that range was 0.5 to 1.6, and it predicted the changes between one laboratory's films no better than assuming none. In–Zn and In–Ga–Zn oxides read 0.45 to 0.75, and no oxide of Hf or Zr could be checked. Other temperatures are nearly unchecked, and the cold values can be much lower still, as Si₃N₄'s was at 100 K.", "at_300_k_w_per_m_k": 0.875, "along_x_y_and_z_at_300_k_w_per_m_k": [0.933, 0.845, 0.847], "by_temperature_w_per_m_k": {"100 K": 0.443, "150 K": 0.605, "200 K": 0.726, "250 K": 0.813, "300 K": 0.875, "400 K": 0.953, "500 K": 0.996, "600 K": 1.02}}, "dielectric_response": {"method": "Perturbation theory in r²SCAN+rVV10 by our DFT code, on a shifted 2×2×2 mesh, with the ions' part from the harmonic modes at Γ. One soft mode can dominate that part in a cell.", "known_error": "These weren't themselves checked against measurements. In 356 oxide cells both constants were a median 2% above those of a method in VASP, whose static constant erred by about 25% against measured oxides. That one was 1.6 to 1.8 times too high for five of nine films with much La or Zr, and only 0.4 to 0.6 of the four highest measured constants, those of Nb₂O₅, SrTa₂O₆, LaLuO₃ and a bismuth borate.", "electronic_dielectric_constant": 4.36, "static_dielectric_constant": 22.6, "mean_born_charges_e": {"Hf": 5.09, "Lu": 3.71, "O": -2.54, "Zr": 5.06}}, "notes_on_the_results": {"remarks": ["3 of the 6 melts showed Bragg peaks at first, and ended amorphous only when cooled again, faster.", "One melt gave no relaxation. The relaxation stalled."]}, "run_times": ["r²SCAN+rVV10 relaxation, perturbation theory with a field and Allen–Feldman sums in our DFT code (98 atoms): 806 s on 16 vCPUs (AMD EPYC)."]}